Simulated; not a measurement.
{"formula": "NiRuZnSn", "space_group": "F-43m", "property": "Bader charges", "method": {"name": "r²SCAN, with Bader's analysis of the density", "program": "our DFT code", "known_error": "In our tests on over 100 crystals, our DFT code's and VASP's mean charges of an element differed by 0.01 e in the median, and by about 0.3 e at most, in perchlorates, where our DFT code's match a calculation with all the electrons."}, "notes": ["A Bader charge is not an oxidation state: in a salt it's usually smaller, and in an alloy it also counts how the atoms share the space.", "Our own script averages the atoms' charges, and gives any maximum of the density on a bond between two like atoms of a non-metal or metalloid to those atoms.", "Electrons between the atoms, as in an electride, count as an atom's unless the density has a maximum there.", "The values leave out spin–orbit coupling."], "values": {"mean_charges_e": {"Ni": -0.19, "Ru": -0.72, "Zn": 0.38, "Sn": 0.53}, "mean_basin_volumes_Å3": {"Ni": 12.6, "Ru": 17.4, "Zn": 11.4, "Sn": 15.6}}, "structure": {"cell": {"a": 6.109}, "sites": [["Ni", "4a", 0, 0, 0], ["Ru", "4b", 0.5, 0.5, 0.5], ["Zn", "4c", 0.25, 0.25, 0.25], ["Sn", "4d", 0.75, 0.75, 0.75]], "relaxed_in": "r²SCAN", "starting_structure": "a calculated one from the Open Quantum Materials Database"}, "ground_state": {"method": "r²SCAN", "program": "our DFT code", "energy_above_hull_meV_per_atom": 87, "magnetic_order": "none"}, "run_times": {"this_property": ["Our DFT code, r²SCAN single point with Bader charges (4 atoms, 16×16×16 k-mesh): 23 s on 4 vCPUs (Intel Xeon)."]}}